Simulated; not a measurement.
{"formula": "Rb2LaCeTe4", "space_group": "P2/m", "property": "orbital make-up of the electronic states", "method": {"name": "r²SCAN+rVV10, with Löwdin's projections of the states", "program": "our DFT code", "known_error": "In our tests on 61 crystals, our DFT code and VASP agreed within 0.05 eV on a centre and 1 point on a share nine times in ten, but another choice of orbitals often changes a share by 10 to 60% of itself, and typically moves a centre by 0.1 eV, or by 0.3 for an early metal's d and 0.7 for a metal's p."}, "notes": ["Our DFT code projects the states on free atoms' orbitals, made orthogonal by Löwdin's method, and our own script averages over energy, so counts and shares are approximate.", "A shell's centre is the mean energy of the middle 80% of its filled states, over all its element's atoms, and its marks are the means around their 10% and 90% points. Its count includes its share of the bonds, so a formally empty shell has one too.", "Energies are from the valence-band top, and states are counted down to −12 eV, or −17 for Rb 4p, La 5d, Ce 5d, Te 5s and Te 5p. A shell may have gaps between its marks, so its centre is a mean and needn't be a level. Weight in a distant band can pull a mark far out, and the centre too.", "The shares of the highest filled and the lowest empty state are means over any states that are degenerate with them. Those within 0.3 eV can differ, since a flatter band nearby can outweigh that state.", "The rest of the states lies in shells that aren't named, such as most elements' outer s, or in no orbital, as between the atoms. Most metals' empty p shells aren't projected on, so their neighbours' counts and shares take in part of that weight.", "The d shells of La and Ce are wide enough to take in part of the neighbours' states, so their weight in the filled states can be too high.", "The f shell of La is empty in the free atom, so its count is mixed in from other states, and its weight in the filled states depends much on the projection.", "These states are calculated without spin–orbit coupling, which would split Ce 4f, Rb 4p and Te 5p.", "The remaining notes are on the crystal's structure and ground state.", "r²SCAN leaves the 4f electron of trivalent Ce at the Fermi level, which can make an insulator a metal. A partly filled 4f shell has several states in r²SCAN, and a calculation can end in one that is up to 0.1 eV per atom above the lowest.", "r²SCAN+rVV10 can choose the wrong magnetic order, or give one to a crystal that really has none."], "caution": "The crystal's structure or ground state is in some doubt; see the notes after the results.", "values": {"filled_shells": {"Rb 4p": {"electrons_per_atom": 6.0, "centre_eV": -11.5, "lower_mark_eV": -11.7, "upper_mark_eV": -11.1}, "La 5d": {"electrons_per_atom": 1.8, "centre_eV": null, "lower_mark_eV": null, "upper_mark_eV": -1.7}, "La 4f": {"electrons_per_atom": 0.2, "centre_eV": -1.45, "lower_mark_eV": -3.4, "upper_mark_eV": -1.0}, "Ce 5d": {"electrons_per_atom": 1.7, "centre_eV": null, "lower_mark_eV": null, "upper_mark_eV": -1.7}, "Ce 4f": {"electrons_per_atom": 1.2, "centre_eV": -0.15, "lower_mark_eV": -1.4, "upper_mark_eV": 0.0}, "Te 5s": {"electrons_per_atom": 1.7, "centre_eV": -10.31, "lower_mark_eV": -10.9, "upper_mark_eV": -10.1}, "Te 5p": {"electrons_per_atom": 4.8, "centre_eV": -1.96, "lower_mark_eV": -2.8, "upper_mark_eV": -1.2}}, "shares_within_0.3_eV_of_the_valence_band_top_percent": {"Ce 4f": 100}, "shares_within_0.3_eV_of_the_conduction_band_bottom_percent": {"Ce 4f": 87, "La 5d": 4, "Ce 5d": 3, "Te 5p": 3, "La 4f": 1, "the rest": 2}, "shares_of_the_highest_filled_state_percent": {"Ce 4f": 100}, "shares_of_the_lowest_empty_state_percent": {"Ce 4f": 91, "Ce 5d": 4, "La 5d": 2, "Te 5p": 1, "the rest": 2}}, "structure": {"cell": {"a": 8.127, "b": 4.692, "c": 8.837, "beta": 107.84}, "sites": [["Rb", "1a", 0, 0, 0], ["Rb", "1e", 0.5, 0.5, 0], ["La", "1f", 0, 0.5, 0.5], ["Ce", "1g", 0.5, 0, 0.5], ["Te", "2m", 0.2386, 0, 0.7096], ["Te", "2n", 0.2659, 0.5, 0.2915]], "relaxed_in": "r²SCAN+rVV10", "starting_structure": "a calculated one from the Alexandria database"}, "ground_state": {"method": "r²SCAN+rVV10", "program": "our DFT code", "energy_above_hull_meV_per_atom": 0, "magnetic_order": "antiferromagnetic"}, "notes_on_the_results": {"notes": ["Part of La 5d lies far down, among the s bands, which pull its lower mark down to −8.8 eV, and can pull its centre too, which comes out at −2.72 eV, so neither is given as a value.", "Part of Ce 5d lies far down, among the s bands, which pull its lower mark down to −8.8 eV, and can pull its centre too, which comes out at −2.71 eV, so neither is given as a value.", "The highest energy at which Rb 4p holds most of the states is −11.34 eV, and the next band begins 0.45 eV above that.", "The remaining notes are on the crystal's structure and ground state.", "Beside the open 4f shell of trivalent Ce, the gap in r²SCAN+rVV10 usually opens at the 4f levels, and one of this size was typically a third of HSE06's in our tests."]}, "run_times": {"this_property": ["Our DFT code, r²SCAN+rVV10 single point with density of states (16 atoms, 36 k-points, 294-point k-mesh for the density of states, spin-polarised): 3.0 min on 16 vCPUs (Intel Xeon)."]}}